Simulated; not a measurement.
{"material": "amorphous Si₇₀K₃₀ oxide", "nominal_atomic_percent": {"K": 11.76, "O": 60.78, "Si": 27.45}, "how_its_cells_were_made": "The learned potential PET-MAD-S 1.6 cooled 6 melts of about 102 atoms (starting temperature 3500 to 4400 K) at 77 to 96 K/ps, with its pressure corrected to DFT's, to 45% of their starting temperature, and then to 300 K in a few ps. VASP, in r²SCAN+rVV10 without spin, then relaxed each glass's atoms and volume at 0 K. Springs kept the hot anions from pairing. So fast a quench leaves more disorder than a real glass has, and the composition may really crystallise or unmix.", "cell": "Number 5 of 6. One cell's values scatter about the glass's.", "atoms_in_the_cell": {"K": 12, "O": 62, "Si": 28}, "structure": {"method": "A learned potential's quench, last relaxed in r²SCAN+rVV10 by our DFT code.", "cubic_cell_side_angstrom": 11.557, "positions_angstrom": {"K": [[0.39, 5.5, 8.64], [7.02, 10.11, 6.85], [8.69, 7.99, 10.7], [10.88, 2.25, 2.91], [2.06, 7.82, 6.37], [2.79, 10.97, 8.51], [2.41, 2.42, 7.31], [0.79, 1.56, 10.79], [5.63, 7.16, 8.59], [6.06, 0.11, 2.28], [5.78, 2.51, 8.03], [3.44, 4.59, 10.81]], "O": [[4.41, 1.26, 4.44], [2.51, 5.48, 2.29], [5.05, 6.34, 5.81], [4.67, 10.34, 4.54], [5.04, 5.65, 3.24], [11.53, 5.12, 1.84], [8.27, 6.95, 6.74], [3.91, 9.79, 2.03], [10.87, 6.57, 11.34], [5.44, 2.17, 0.17], [5.61, 11.45, 10.46], [10.85, 9.66, 2.51], [10.05, 0.24, 6.63], [0.36, 4.11, 10.93], [3.64, 0.31, 0.5], [6.92, 4.18, 0.71], [9.43, 4.55, 0.48], [11.17, 2.68, 6.47], [9.38, 10.35, 4.59], [3.68, 1.73, 9.77], [4.17, 7.93, 3.93], [8.02, 10.79, 11.4], [7.93, 1.7, 0.98], [0.69, 0.44, 3.89], [3.94, 3.39, 3.18], [10.8, 4.69, 4.82], [0.49, 1.0, 8.31], [6.82, 7.42, 4.05], [7.93, 6.42, 1.79], [2.17, 9.63, 4.02], [2.97, 5.23, 4.84], [0.59, 6.69, 3.83], [9.47, 6.83, 3.88], [10.15, 7.3, 8.66], [4.08, 6.99, 10.67], [1.17, 7.48, 1.35], [1.51, 10.64, 1.26], [1.5, 7.53, 10.25], [3.27, 5.03, 7.51], [11.31, 9.17, 11.51], [10.67, 0.04, 0.8], [8.45, 4.09, 2.86], [7.72, 0.34, 9.0], [6.48, 2.75, 3.97], [8.97, 2.81, 5.02], [8.76, 11.39, 2.23], [2.57, 11.45, 5.77], [0.31, 10.06, 5.72], [9.52, 2.12, 8.31], [4.72, 3.6, 5.74], [7.47, 4.93, 5.2], [9.61, 9.21, 6.85], [6.95, 9.37, 9.37], [7.51, 2.7, 10.1], [4.97, 0.23, 6.85], [9.33, 4.59, 6.98], [8.36, 8.87, 2.63], [10.88, 7.02, 6.1], [9.55, 1.2, 10.74], [3.25, 8.5, 8.54], [3.06, 9.49, 11.01], [6.75, 4.92, 7.79]], "Si": [[1.36, 10.9, 4.75], [0.46, 7.71, 11.44], [4.19, 0.04, 5.52], [3.11, 8.07, 10.07], [4.9, 2.77, 4.35], [8.99, 0.38, 0.58], [7.85, 5.35, 6.79], [5.34, 6.86, 4.29], [7.79, 3.66, 4.27], [10.99, 5.0, 0.28], [8.15, 7.35, 3.11], [8.19, 4.84, 1.46], [10.78, 1.42, 7.51], [7.05, 10.77, 10.04], [10.07, 3.69, 5.88], [11.5, 10.27, 1.16], [1.06, 6.22, 2.35], [8.61, 1.6, 9.52], [6.98, 2.67, 0.09], [10.8, 6.32, 4.65], [4.55, 1.05, 10.89], [3.03, 10.38, 0.77], [10.29, 10.36, 5.95], [9.36, 10.11, 3.0], [3.57, 4.95, 3.35], [9.72, 7.6, 7.2], [3.7, 9.43, 3.6], [4.01, 5.07, 6.14]]}}, "density": {"method": "The volume that VASP's r²SCAN+rVV10 gave after the learned potential's quench.", "known_error": "It was 4% from the measured density (root mean square) in 45 oxide glasses and dense films.", "g_per_cm3": 2.42}, "thermal_conductivity": {"method": "Calculated by the harmonic theory of Allen and Feldman, in r²SCAN+rVV10 without spin, by our plane-wave PAW DFT code. That relaxed the cell's atoms again at its volume, to 0.003 eV/Å, and found its force constants by perturbation theory, at 500 eV and Γ. They were interpolated to 4×4×4 wavevectors, with the long-ranged forces of the Born charges. A mode's diffusivity sums its couplings to the others by the heat flux, and we gave that sum's delta function a Gaussian's standard deviation of 1.3 meV, which is four spacings of the lower half of the modes. The modes have Bose–Einstein statistics, and the structure is frozen at every temperature. Anharmonicity, the long free paths of sound waves, any electrons' heat and a film's interfaces are left out.", "known_error": "It usually reads low, and it failed its check on films. For about 55 bulk oxide glasses at room temperature, it gave a median 0.8 of the measured value, and 0.65 to 1.1 for eight in ten. About a quarter of those were measured as diffusivities, which we multiplied by our own heat capacities. For 19 oxide and nitride films the median was 0.8 too, but that range was 0.5 to 1.6, and it predicted the changes between one laboratory's films no better than assuming none. In–Zn and In–Ga–Zn oxides read 0.45 to 0.75, and no oxide of Hf or Zr could be checked. Other temperatures are nearly unchecked, and the cold values can be much lower still, as Si₃N₄'s was at 100 K.", "cautions": ["Some of these results are doubtful; see the notes after them."], "at_300_k_w_per_m_k": 0.641, "along_x_y_and_z_at_300_k_w_per_m_k": [0.672, 0.772, 0.478], "by_temperature_w_per_m_k": {"100 K": 0.353, "150 K": 0.464, "200 K": 0.541, "250 K": 0.597, "300 K": 0.641, "400 K": 0.702, "500 K": 0.742, "600 K": 0.768}, "notes_on_the_results": {"cautions": ["In this cell, some interpolated modes away from Γ are imaginary, and are left out."]}}, "dielectric_response": {"method": "Perturbation theory in r²SCAN+rVV10 by our DFT code, on a shifted 2×2×2 mesh, with the ions' part from the harmonic modes at Γ. One soft mode can dominate that part in a cell.", "known_error": "These weren't themselves checked against measurements. In 356 oxide cells both constants were a median 2% above those of a method in VASP, whose static constant erred by about 25% against measured oxides. That one was 1.6 to 1.8 times too high for five of nine films with much La or Zr, and only 0.4 to 0.6 of the four highest measured constants, those of Nb₂O₅, SrTa₂O₆, LaLuO₃ and a bismuth borate.", "electronic_dielectric_constant": 2.26, "static_dielectric_constant": 6.72, "mean_born_charges_e": {"K": 1.18, "O": -1.61, "Si": 3.07}}, "run_times": ["r²SCAN+rVV10 relaxation, perturbation theory with a field and Allen–Feldman sums in our DFT code (102 atoms): 490 s on 16 vCPUs (AMD EPYC)."]}